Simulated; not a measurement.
{"formula": "K4Nb2S11", "space_group": "Pca2_1", "property": "relaxed structure and ground state", "method": {"name": "PBEsol", "program": "dft", "in_general": "The crystal is relaxed with density functional theory in a plane-wave PAW code, using PBEsol, a GGA functional, with spin. DFT starts from a learned potential's guess (PET-MAD or PET-OMat) where that lies near the starting structure, and from the starting structure too where the guess goes far. A few collinear magnetic orders are tried wherever a moment survives, and the relaxation keeps the starting symmetry unless such an order lowers it. All this is at 0 K, for perfectly ordered crystals, without zero-point energy, spin–orbit coupling, a Hubbard U or long-range dispersion forces."}, "structure": {"cell": {"a": 13.144, "b": 7.424, "c": 17.784}, "sites": [["K", "4a", 0.0358, 0.2112, 0], ["K", "4a", 0.0856, 0.1827, 0.2991], ["K", "4a", 0.2121, 0.7977, 0.1515], ["K", "4a", 0.2232, 0.6551, 0.8977], ["Nb", "4a", 0.0608, 0.2584, 0.7452], ["Nb", "4a", 0.1223, 0.2008, 0.559], ["S", "4a", 0.0202, 0.4647, 0.641], ["S", "4a", 0.0191, 0.0234, 0.6505], ["S", "4a", 0.0448, 0.7545, 1.0056], ["S", "4a", 0.0665, 0.4011, 0.4531], ["S", "4a", 0.085, 0.7469, 0.3103], ["S", "4a", 0.1005, 0.5786, 0.73], ["S", "4a", 0.1607, 0.0115, 0.7972], ["S", "4a", 0.1818, 0.2529, 0.8537], ["S", "4a", 0.1901, 0.9706, 0.4949], ["S", "4a", 0.2345, 0.4062, 0.078], ["S", "4a", 0.242, 0.2258, 0.6658]], "relaxed_in": "PBEsol", "starting_structure": "a measured one from the Crystallography Open Database", "before_relaxation": {"space_group": "Pca2_1", "cell": {"a": 13.107, "b": 7.471, "c": 17.966}, "sites": [["K", "4a", 0.0452, 0.2098, 0], ["K", "4a", 0.0868, 0.179, 0.2975], ["K", "4a", 0.2196, 0.805, 0.1467], ["K", "4a", 0.2297, 0.6535, 0.8939], ["Nb", "4a", 0.0589, 0.259, 0.7413], ["Nb", "4a", 0.1165, 0.2082, 0.5527], ["S", "4a", 0.0139, 0.4718, 0.6401], ["S", "4a", 0.019, 0.0261, 0.6455], ["S", "4a", 0.0513, 0.7569, 0.9962], ["S", "4a", 0.0571, 0.4064, 0.4484], ["S", "4a", 0.084, 0.744, 0.3036], ["S", "4a", 0.0963, 0.5806, 0.7279], ["S", "4a", 0.1587, 0.0143, 0.7973], ["S", "4a", 0.179, 0.2597, 0.8488], ["S", "4a", 0.1853, 0.9848, 0.4884], ["S", "4a", 0.2408, 0.4174, 0.0695], ["S", "4a", 0.2427, 0.2385, 0.656]]}}, "values": {"volume_Å3_per_atom": 25.52, "density_g_per_cm3": 2.66, "formation_energy_eV_per_atom": -0.938, "band_gap_eV": 1.36, "least_direct_gap_eV": 1.36, "magnetic_order": "none"}, "measured": ["Measured at 293 K: a = 13.107 Å, b = 7.471 Å and c = 17.966 Å (European Journal of Solid State and Inorganic Chemistry 33, 527, 1996; COD 4030817). The relaxed volume is 1.4% smaller. In the measured cell, the relaxed fractional coordinates put every atom within 0.15 Å of its measured place."], "notes_on_the_results": {"notes": ["Relaxed K₄Nb₂S₁₁: space group Pca2_1, 68 atoms in the primitive cell, 25.52 Å³ per atom, 2.66 g/cm³", "Neighbours: K1 has 8 S at 3.25 to 3.74 Å [2 more S at 4.02 to 4.04 Å]. K2 has 8 S at 3.19 to 3.57 Å [3 more S at 4.06 to 4.09 Å]. K3 has 10 S at 3.20 to 3.91 Å [2 more S at 4.30 Å]. K4 has 8 S at 3.04 to 3.70 Å [1 more S at 3.96 Å]. Nb1 and Nb2 have 7 S at 2.24 to 2.79 Å [distorted NbS₇ pentagonal bipyramid]. S1 and S11 have 1 S at 2.08 Å, 2 Nb (1 at 2.46 to 2.47 and 1 at 2.78 to 2.79 Å) and 2 K at 3.24 to 3.63 Å. S2 has 2 Nb at 2.49 Å (87° apart) and 4 K (3 at 3.27 to 3.35 and 1 at 3.91 Å). S3, S4, S6 and S8 have 1 S at 2.07 to 2.08 Å, 1 Nb at 2.42 to 2.51 Å (S–S–Nb 63 to 67°) and 3 K at 3.12 to 3.49 Å. S5 has 1 Nb at 2.24 Å and 4 K (3 at 3.04 to 3.30 and 1 at 3.74 Å). S7 has 1 S at 2.07 Å, 1 Nb at 2.44 Å (S–S–Nb 67°) and 4 K at 3.30 to 3.57 Å. S9 has 1 Nb at 2.24 Å and 3 K (1 at 3.13, 1 at 3.26 and 1 at 3.32 Å). S10 has 1 S at 2.08 Å, 1 Nb at 2.45 Å (S–S–Nb 66°) and 3 K (1 at 3.20, 1 at 3.29 and 1 at 3.70 Å). The shortest Nb–Nb distance is 3.44 Å and K–Nb 3.84 Å.", "Formation energy: −0.938 eV per atom, from bcc K (space group Im-3m), bcc Nb (space group Im-3m) and orthorhombic S₈ (space group Fddd).", "Magnetism: no moments survive from a start with parallel spins.", "Band gap (PBEsol): 1.36 eV, direct, at the zone-boundary point k = (0, 0.5, 0). The conduction bands are as low at a point near k = (0.33, 0.5, 0), to within 0.01 eV. Here k is in the reciprocal axes of the conventional cell."]}, "run_times": {"this_calculation": ["The learned potential PET-MAD, first guess at the structure, which DFT may not use (68 atoms): 13 s on 4 vCPUs (Intel Xeon).", "PBEsol single point, 2 runs (68 atoms): 25 s (6 k-points, spin-polarised) and 55 s (45 k-points) on 16 vCPUs (AMD EPYC).", "PBEsol relaxation (68 atoms, 6 k-points, 8 steps): 52 s on 16 vCPUs (Intel Xeon).", "PBEsol single point with band energies, 2 runs (68 atoms, 6 k-points): 54 s (bands at 29 k-points) and 93 s (bands at 26 k-points) on 16 vCPUs (AMD EPYC).", "Together these used 75 vCPU-minutes."]}}